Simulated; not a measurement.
{"film": "borophosphosilicate glass with three B and two P to 14 Si", "gas": "CH₃OH", "bond": "P–O", "reaction": "P–O + CH₃OH → P–OCH₃ + H–O", "method": "Plane-wave PAW DFT in VASP 6.6.1, at Γ, in fixed periodic cells with one molecule and no spin. The learned potential PET-MAD, with D3(BJ), proposed paths from each bond's roomiest sides, chose the bonds that DFT repeats, and chose the optimiser's steps. r²SCAN+rVV10 converged every minimum and saddle on its own forces at 400 eV, and relaxed down both sides of each saddle. Vibrations, and the energies that an outcome or a doubt quotes, are also at those settings. The other energies are single points at those structures, at 600 eV and with harder PAW datasets for most non-metals, in r²SCAN+rVV10, r²SCAN, rev-vdW-DF2 and PBE0-D3(BJ), of which the last three may prefer other structures. The top and the products were also tried as a triplet and with opposed spins, in r²SCAN+rVV10.", "cells": "The film is modelled by 5 periodic cells, with no surface, which were chosen from 12 for a low energy and a wide gap. Each was built from chosen groups, with no dangling bond, by Wooten, Winer and Weaire's bond switching on our own rough springs, at a chosen 2.18 g/cm³, so its chemistry is assumed, and a deposited film has more defects. The learned potential PET-MAD-S 1.6 then relaxed each, with or without a brief anneal, and kept whichever of 40 or more local disturbances lowered it, and r²SCAN+rVV10 relaxed it to zero stress. This record uses 3 of them, with their atoms relaxed again in VASP.", "atoms_in_a_cell": {"Si": 28, "B": 6, "P": 4, "O": 75}, "check_against_measurements": "These reactions missed our check against the literature, which is thin, and covers only H₂O and H₂ at Si–O, Ge–O, Si–Si and Si–N. With zero-point energies, r²SCAN+rVV10's lowest energies of reaction were 0.5 to 1.6 eV under four measured enthalpies, in silica, a sodium silicate and amorphous silicon, with one sign right. That mean error of 1.1 eV, or 530% of their size, misses both our first mark of 35% and the looser 0.3 eV that replaced it. Looking afterwards, we found each measured value between our lowest and typical ones, so these quickly made cells' most strained bonds are probably weaker than those that such measurements see. Only two of three measured orders were right, as H₂ came out harder to free from silicon than from its nitride. Two barriers met their mark of 25% on average, which says little: H₂'s release from silicon was 36% too high, and SiO₂'s typical barrier for H₂O matched a value that a model only extrapolates from the growth of cracks.", "known_errors": "In 14 such reactions of small molecules, all four functionals put the top too low against CCSD(T), by 0.16 to 0.23 eV on average (12 to 18%). So their agreement doesn't bound the error, and a rate may be 10³ to 10⁴ times too high at 25 °C, though tunnelling would raise the true one. Their energies of reaction were 0.03 to 0.05 eV off (4 to 8%). At 26 bonds in films, none of them a sulphide or selenide, our second DFT code agreed in r²SCAN+rVV10 to about 0.01 eV (1 to 2%). So did a 2×2×2 mesh, but for In₂O₃ and silicon's Si–Si, where it was 0.05 to 0.08 eV higher (3 to 13%). The search can miss the molecule's lowest pose near a bond, which leaves a barrier too low. The rest is by the learned potential. In a cell twice as wide, tops moved by 0.05 eV on average (3%) and products by 0.08 eV (13%), mostly down. The choice of random bonds leaves a typical value unsure by about 0.2 eV (11% of a top, and 27% of an energy of reaction), and a lowest value depends on these cells' few most strained bonds. In eight cases of silicon's compounds with no metal, a search with twice the effort moved no lowest or median top or energy of reaction by over 0.07 eV (7% of their mean size).", "definitions": "The molecule H–Y splits across one of the film's bonds M–X, to give M–Y and X–H. Here M is P, X is O, and Y is the molecule's O. Paths on which the molecule first adds to M's P=O, whose O then passes H to X, were searched too. Energies over the free gas include the strain of making room in a cell of fixed volume, which a surface would spare, and which can outweigh the bonds' own energies in a dense film or for a large molecule. The molecule reacts alone, inside the film. A second molecule, a surface, a charge or a radical can lower the barrier greatly. Other reactions, as where H goes to an atom that isn't bonded to M, weren't searched, and may be easier or end lower. These products too may lie lower once they have moved further apart. The top is the path's highest saddle, and the barrier counts from the lowest minimum found before it, which is usually the intact molecule near the bond or bound to M. Its way through the film to that minimum isn't included, and may be the slower step. The potential also proposed other forms of the molecule and of the products near the path's two ends, and the ways between those and the path weren't followed. The energy of reaction is that of the products' lowest form found. Where the film relaxed lower once the gas was taken away, energies count from that. Rates are for one bond, by harmonic transition-state theory, with no tunnelling or back reaction. Only the molecule, M, X and X's own H vibrate, none more softly than 60 cm⁻¹. A prefactor goes with the barrier as given, and so holds the zero-point term. The rate at 1 bar is the rate once there times the chance that a molecule is there, in equilibrium with an ideal gas, and free energies have each gas at 1 bar. The film needn't last at these temperatures.", "search": "The cells have 36 such bonds. The potential searched 24 at random, and 12 more whose tops or products were their cell's lowest in a quicker look at the rest. At the random ones it found a saddle at 22 and the molecule splitting at another bond first at 2. Those counts aren't DFT's. At each bond with a barrier the potential then tried eight more poses of the intact molecule, and any in which the film had moved far or settled was passed over. DFT relaxed the lowest if it looked likely to add at least 0.08 eV and a tenth to the barrier, beyond any lasting change of the film at the path's start. The potential also tried these bonds' products with Y and P's terminal O exchanged, and DFT relaxed any clearly lower form. Where like gases had a path by way of P=O at a bond, their saddles were tried there too, and the run times include those gases' searches. A bond's products may be those of another path there, with Y on another side of P.", "summary_eV": {"the lowest top over the free gas": {"r²SCAN+rVV10": 0.64, "r²SCAN": 1.01, "rev-vdW-DF2": 0.69, "PBE0-D3(BJ)": 0.77, "note": "The path's stretches weren't all joined by saddles' own descents, so it may have a further hump."}, "the barrier at the bond with the lowest top": {"r²SCAN+rVV10": 1.31, "r²SCAN": 1.32, "rev-vdW-DF2": 1.24, "PBE0-D3(BJ)": 1.34, "note": "The path's stretches weren't all joined by saddles' own descents, so it may have a further hump."}, "the lowest energy of reaction": {"r²SCAN+rVV10": -0.83, "r²SCAN": -0.44, "rev-vdW-DF2": -0.67, "PBE0-D3(BJ)": -0.69}, "a typical top over the free gas": {"r²SCAN+rVV10": 1.39, "r²SCAN": 1.8, "rev-vdW-DF2": 1.39, "PBE0-D3(BJ)": 1.57, "note": "It's over 3 bonds. A doubt at one of them: The path's stretches weren't all joined by saddles' own descents, so it may have a further hump. A doubt at one of them: The path's stretches weren't all joined by saddles' own descents, so it may have a further hump."}, "a typical barrier": {"r²SCAN+rVV10": 1.95, "r²SCAN": 1.97, "rev-vdW-DF2": 1.8, "PBE0-D3(BJ)": 2.01, "note": "It's over 3 bonds. A doubt at one of them: The path's stretches weren't all joined by saddles' own descents, so it may have a further hump. A doubt at one of them: The path's stretches weren't all joined by saddles' own descents, so it may have a further hump."}, "a typical energy of reaction": {"r²SCAN+rVV10": -0.4, "r²SCAN": 0.01, "rev-vdW-DF2": -0.23, "PBE0-D3(BJ)": -0.25, "note": "It's over 3 bonds. "}}, "methods_agree_on": {"the sign of the lowest energy of reaction": true, "the sign of a typical energy of reaction": false, "the order of the bonds' tops": true, "the order of their energies of reaction": false}, "bonds": [{"cell": 1, "atoms_M_and_X": [36, 51], "chosen_for": "low products", "outcome": "The path has 2 saddles. On the way H rests on another atom than X.", "over_the_free_gas_and_the_bare_film_eV": {"before the top": {"r²SCAN+rVV10": -0.68, "r²SCAN": -0.29, "rev-vdW-DF2": -0.54, "PBE0-D3(BJ)": -0.56}, "top": {"r²SCAN+rVV10": 0.84, "r²SCAN": 1.23, "rev-vdW-DF2": 0.83, "PBE0-D3(BJ)": 1.02}, "products": {"r²SCAN+rVV10": -0.83, "r²SCAN": -0.44, "rev-vdW-DF2": -0.67, "PBE0-D3(BJ)": -0.69}}, "barrier_eV": {"r²SCAN+rVV10": 1.51, "r²SCAN": 1.52, "rev-vdW-DF2": 1.37, "PBE0-D3(BJ)": 1.58}, "r²SCAN+rVV10": {"zero-point_energies_to_add_eV": {"before the top": 0.07, "top": -0.03, "products": 0.08}, "top's_imaginary_wavenumber_with_the_rest_of_the_film_held_per_cm": 906, "each_step's_start,_saddle_and_end_over_the_path's_start,_at_the_search's_settings,_eV": [[0.0, 1.49, 0.82], [0.59, 0.95, -0.13]], "bare_film": {"M's_neighbours_Å": "O 1.45, O 1.57, O 1.57, O 1.58", "X's_neighbours_Å": "P 1.57, Si 1.63", "angles_at_X_from_M_degrees": [151], "distances_Å": {"M–X": 1.57}, "Bader_charges": {"M": 3.77, "X": -1.6}, "gap_at_Γ_eV": {"r²SCAN+rVV10": 5.78, "PBE0-D3(BJ)": 7.81}}, "before the top": {"distances_Å": {"M–X": 1.56, "M–Y": 3.23, "Y–H": 0.98, "X–H": 4.07}, "Bader_charges": {"M": 3.78, "X": -1.6, "Y": -1.19, "H": 0.63}, "Y's_neighbours_Å": "H 0.98, C 1.42", "gap_at_Γ_eV": {"r²SCAN+rVV10": 4.39, "PBE0-D3(BJ)": 6.43}}, "top": {"distances_Å": {"M–X": 1.6, "M–Y": 2.07, "Y–H": 1.34, "X–H": 3.21}, "Bader_charges": {"M": 3.72, "X": -1.59, "Y": -1.18, "H": 0.63}, "gap_at_Γ_eV": {"r²SCAN+rVV10": 4.45, "PBE0-D3(BJ)": 6.41}}, "products": {"distances_Å": {"M–X": 3.17, "M–Y": 1.57, "Y–H": 3.92, "X–H": 0.99}, "Bader_charges": {"M": 3.77, "X": -1.51, "Y": -1.35, "H": 0.7}, "Y's_neighbours_Å": "C 1.46, P 1.57", "gap_at_Γ_eV": {"r²SCAN+rVV10": 5.84, "PBE0-D3(BJ)": 7.88}}, "atoms_about_M_at_the_top_Å": "P(M) 0.00 0.00 0.00; O -0.22 -0.53 -1.44; O 0.51 -0.87 1.20; O -0.84 1.21 0.55; O(X) 1.38 0.77 -0.28; H(H) -1.22 -0.93 -1.11; O(Y) -1.76 -1.09 0.10; B -2.06 1.81 0.29; C -1.64 -2.51 0.26; Si 2.38 2.02 -0.15; H -1.01 -2.78 1.11; O -2.79 1.47 -0.81; H -1.19 -2.97 -0.64; O 2.12 2.78 1.23; H -2.62 -2.94 0.41; O 2.25 3.01 -1.44; O 3.92 1.46 -0.15; O -1.92 -2.46 -3.53", "rates": {"25 °C": {"log10_prefactor_per_s": 13.5, "log10_rate_once_there_per_s": -12.1, "log10_rate_at_1_bar_per_s": -12.1, "its_range_over_the_methods": [-17.0, -10.3], "free_energy_of_reaction_eV": -0.2}, "400 °C": {"log10_prefactor_per_s": 12.5, "log10_rate_once_there_per_s": 1.2, "log10_rate_at_1_bar_per_s": -2.6, "its_range_over_the_methods": [-5.6, -2.6], "free_energy_of_reaction_eV": 0.51}, "900 °C": {"log10_prefactor_per_s": 12.2, "log10_rate_once_there_per_s": 5.7, "log10_rate_at_1_bar_per_s": 0.2, "its_range_over_the_methods": [-1.5, 0.3], "free_energy_of_reaction_eV": 1.4}}}, "doubts": ["Some of these results are doubtful; see the notes after them."], "notes_on_the_results": {"doubts": ["The path's stretches weren't all joined by saddles' own descents, so it may have a further hump."]}}, {"cell": 1, "atoms_M_and_X": [36, 68], "chosen_for": "being typical", "outcome": "The path has 2 saddles. On the way H rests on another atom than X. The barrier counts from another minimum of the molecule's, which lies 0.54 eV under the path's start. With the rest of the film held, the reacting atoms have no unstable vibration at the top, so their softest stands in for it, and any rate is rougher. The products' lowest form is 0.69 eV under the path's own end.", "over_the_free_gas_and_the_bare_film_eV": {"before the top": {"r²SCAN+rVV10": -0.67, "r²SCAN": -0.29, "rev-vdW-DF2": -0.53, "PBE0-D3(BJ)": -0.56}, "top": {"r²SCAN+rVV10": 1.38, "r²SCAN": 1.8, "rev-vdW-DF2": 1.35, "PBE0-D3(BJ)": 1.59}, "products": {"r²SCAN+rVV10": -0.68, "r²SCAN": -0.25, "rev-vdW-DF2": -0.46, "PBE0-D3(BJ)": -0.49}}, "barrier_eV": {"r²SCAN+rVV10": 2.05, "r²SCAN": 2.09, "rev-vdW-DF2": 1.89, "PBE0-D3(BJ)": 2.15}, "r²SCAN+rVV10": {"zero-point_energies_to_add_eV": {"before the top": 0.07, "top": 0.07, "products": 0.09}, "each_step's_start,_saddle_and_end_over_the_path's_start,_at_the_search's_settings,_eV": [[0.0, 1.23, 0.58], [0.81, 1.54, 0.21]], "bare_film": {"M's_neighbours_Å": "O 1.45, O 1.57, O 1.57, O 1.58", "X's_neighbours_Å": "P 1.57, Si 1.62", "angles_at_X_from_M_degrees": [163], "distances_Å": {"M–X": 1.57}, "Bader_charges": {"M": 3.77, "X": -1.61}, "gap_at_Γ_eV": {"r²SCAN+rVV10": 5.78, "PBE0-D3(BJ)": 7.81}}, "before the top": {"distances_Å": {"M–X": 1.56, "M–Y": 3.23, "Y–H": 0.98, "X–H": 3.01}, "Bader_charges": {"M": 3.78, "X": -1.61, "Y": -1.2, "H": 0.64}, "Y's_neighbours_Å": "H 0.98, C 1.42", "gap_at_Γ_eV": {"r²SCAN+rVV10": 4.4, "PBE0-D3(BJ)": 6.43}}, "top": {"distances_Å": {"M–X": 2.4, "M–Y": 1.54, "Y–H": 2.77, "X–H": 1.69}, "Bader_charges": {"M": 3.74, "X": -1.53, "Y": -1.36, "H": 0.68}, "other_bonds_changed": {"made": {"O–H(H)": 1}}, "gap_at_Γ_eV": {"r²SCAN+rVV10": 4.96, "PBE0-D3(BJ)": 6.95}}, "products": {"distances_Å": {"M–X": 3.89, "M–Y": 1.58, "Y–H": 1.9, "X–H": 0.97}, "Bader_charges": {"M": 3.74, "X": -1.48, "Y": -1.36, "H": 0.67}, "Y's_neighbours_Å": "C 1.46, P 1.58", "gap_at_Γ_eV": {"r²SCAN+rVV10": 5.79, "PBE0-D3(BJ)": 7.82}}, "atoms_about_M_at_the_top_Å": "P(M) 0.00 0.00 0.00; O(Y) -0.64 -1.02 -0.96; O 1.32 -0.45 0.69; O -1.11 0.82 0.72; O 0.70 1.07 -0.90; H(H) 1.09 -1.28 1.19; O(X) -0.48 -1.59 1.72; C -1.85 -1.80 -0.63; H -2.09 -1.67 0.42; B -2.32 1.47 0.44; Si 1.94 2.04 -0.37; H -2.62 -1.46 -1.30; H -1.59 -2.84 -0.81; Si 0.17 -1.76 3.14; B 1.36 -2.94 -1.89; O 1.43 -3.51 -0.64; O 0.14 -0.39 4.07; O 1.75 -2.19 3.00; O -0.50 -2.96 4.01", "rates": {"25 °C": {"log10_prefactor_per_s": 11.4, "log10_rate_once_there_per_s": -23.3, "log10_rate_at_1_bar_per_s": -23.3, "its_range_over_the_methods": [-28.5, -21.1], "free_energy_of_reaction_eV": -0.03}, "400 °C": {"log10_prefactor_per_s": 11.2, "log10_rate_once_there_per_s": -4.2, "log10_rate_at_1_bar_per_s": -7.9, "its_range_over_the_methods": [-11.0, -7.7], "free_energy_of_reaction_eV": 0.68}, "900 °C": {"log10_prefactor_per_s": 11.1, "log10_rate_once_there_per_s": 2.3, "log10_rate_at_1_bar_per_s": -3.0, "its_range_over_the_methods": [-4.9, -2.9], "free_energy_of_reaction_eV": 1.57}}}, "doubts": ["Some of these results are doubtful; see the notes after them."], "notes_on_the_results": {"doubts": ["The path's stretches weren't all joined by saddles' own descents, so it may have a further hump."]}}, {"cell": 1, "atoms_M_and_X": [37, 54], "chosen_for": "being typical", "outcome": "The path has 2 saddles. On the way H rests on another atom than X. With the rest of the film held, the reacting atoms have no unstable vibration at the top, so their softest stands in for it, and any rate is rougher. The products' lowest form is 1.17 eV under the path's own end.", "over_the_free_gas_and_the_bare_film_eV": {"before the top": {"r²SCAN+rVV10": -0.32, "r²SCAN": 0.07, "rev-vdW-DF2": -0.17, "PBE0-D3(BJ)": -0.2}, "top": {"r²SCAN+rVV10": 1.29, "r²SCAN": 1.71, "rev-vdW-DF2": 1.39, "PBE0-D3(BJ)": 1.47}, "products": {"r²SCAN+rVV10": -0.45, "r²SCAN": -0.04, "rev-vdW-DF2": -0.26, "PBE0-D3(BJ)": -0.33}}, "barrier_eV": {"r²SCAN+rVV10": 1.61, "r²SCAN": 1.64, "rev-vdW-DF2": 1.56, "PBE0-D3(BJ)": 1.67}, "r²SCAN+rVV10": {"zero-point_energies_to_add_eV": {"before the top": 0.08, "top": 0.04, "products": 0.08}, "each_step's_start,_saddle_and_end_over_the_path's_start,_at_the_search's_settings,_eV": [[0.0, 1.14, 0.88], [0.81, 1.66, 1.06]], "bare_film": {"M's_neighbours_Å": "O 1.45, O 1.57, O 1.58, O 1.58", "X's_neighbours_Å": "P 1.58, Si 1.64", "angles_at_X_from_M_degrees": [131], "distances_Å": {"M–X": 1.58}, "Bader_charges": {"M": 3.75, "X": -1.59}, "gap_at_Γ_eV": {"r²SCAN+rVV10": 5.78, "PBE0-D3(BJ)": 7.81}}, "before the top": {"distances_Å": {"M–X": 1.57, "M–Y": 3.77, "Y–H": 0.97, "X–H": 3.83}, "Bader_charges": {"M": 3.77, "X": -1.59, "Y": -1.19, "H": 0.64}, "Y's_neighbours_Å": "H 0.97, C 1.42", "gap_at_Γ_eV": {"r²SCAN+rVV10": 4.1, "PBE0-D3(BJ)": 6.14}}, "top": {"distances_Å": {"M–X": 2.24, "M–Y": 1.55, "Y–H": 2.87, "X–H": 1.5}, "Bader_charges": {"M": 3.74, "X": -1.52, "Y": -1.35, "H": 0.67}, "other_bonds_changed": {"made": {"O–H(H)": 1}}, "gap_at_Γ_eV": {"r²SCAN+rVV10": 5.29, "PBE0-D3(BJ)": 7.29}}, "products": {"distances_Å": {"M–X": 3.36, "M–Y": 1.56, "Y–H": 4.05, "X–H": 0.99}, "Bader_charges": {"M": 3.76, "X": -1.51, "Y": -1.37, "H": 0.69}, "Y's_neighbours_Å": "C 1.45, P 1.56", "gap_at_Γ_eV": {"r²SCAN+rVV10": 5.86, "PBE0-D3(BJ)": 7.9}}, "atoms_about_M_at_the_top_Å": "P(M) 0.00 0.00 0.00; O -0.05 1.51 0.32; O 1.19 -0.38 -0.91; O(Y) -0.26 -1.15 1.01; O -1.29 -0.12 -0.89; H(H) 0.73 1.55 1.00; O(X) 1.57 0.43 1.54; C -1.50 -1.12 1.75; B 1.72 -1.65 -1.13; H -1.64 -0.14 2.23; Si -2.54 0.95 -0.94; H -2.33 -1.37 1.09; O 0.84 -2.67 -1.10; H -1.36 -1.86 2.52; Si 1.80 0.04 3.04; O 0.74 -0.91 3.84; O 1.85 1.41 3.96; O 3.26 -0.67 3.20", "rates": {"25 °C": {"log10_prefactor_per_s": 12.8, "log10_rate_once_there_per_s": -14.4, "log10_rate_at_1_bar_per_s": -19.0, "its_range_over_the_methods": [-26.2, -19.0], "free_energy_of_reaction_eV": 0.18}, "400 °C": {"log10_prefactor_per_s": 12.3, "log10_rate_once_there_per_s": 0.3, "log10_rate_at_1_bar_per_s": -6.5, "its_range_over_the_methods": [-9.7, -6.5], "free_energy_of_reaction_eV": 0.87}, "900 °C": {"log10_prefactor_per_s": 12.2, "log10_rate_once_there_per_s": 5.3, "log10_rate_at_1_bar_per_s": -2.1, "its_range_over_the_methods": [-3.9, -2.1], "free_energy_of_reaction_eV": 1.75}}}, "doubts": ["Some of these results are doubtful; see the notes after them."], "notes_on_the_results": {"doubts": ["The path's stretches weren't all joined by saddles' own descents, so it may have a further hump."]}}, {"cell": 1, "atoms_M_and_X": [38, 84], "chosen_for": "being typical", "outcome": "The path has one saddle.", "over_the_free_gas_and_the_bare_film_eV": {"before the top": {"r²SCAN+rVV10": -0.67, "r²SCAN": -0.28, "rev-vdW-DF2": -0.52, "PBE0-D3(BJ)": -0.56}, "top": {"r²SCAN+rVV10": 1.51, "r²SCAN": 1.9, "rev-vdW-DF2": 1.43, "PBE0-D3(BJ)": 1.66}, "products": {"r²SCAN+rVV10": -0.08, "r²SCAN": 0.32, "rev-vdW-DF2": 0.02, "PBE0-D3(BJ)": 0.08}}, "barrier_eV": {"r²SCAN+rVV10": 2.18, "r²SCAN": 2.18, "rev-vdW-DF2": 1.95, "PBE0-D3(BJ)": 2.22}, "r²SCAN+rVV10": {"zero-point_energies_to_add_eV": {"before the top": 0.08, "top": -0.01, "products": 0.08}, "top's_imaginary_wavenumber_with_the_rest_of_the_film_held_per_cm": 576, "bare_film": {"M's_neighbours_Å": "O 1.46, O 1.55, O 1.57, O 1.57", "X's_neighbours_Å": "P 1.57, Si 1.66", "angles_at_X_from_M_degrees": [123], "distances_Å": {"M–X": 1.57}, "Bader_charges": {"M": 3.77, "X": -1.59}, "gap_at_Γ_eV": {"r²SCAN+rVV10": 5.78, "PBE0-D3(BJ)": 7.81}}, "before the top": {"distances_Å": {"M–X": 1.56, "M–Y": 3.75, "Y–H": 0.98, "X–H": 3.51}, "Bader_charges": {"M": 3.78, "X": -1.59, "Y": -1.21, "H": 0.66}, "Y's_neighbours_Å": "H 0.98, C 1.42", "gap_at_Γ_eV": {"r²SCAN+rVV10": 4.43, "PBE0-D3(BJ)": 6.48}}, "top": {"distances_Å": {"M–X": 1.93, "M–Y": 1.78, "Y–H": 1.12, "X–H": 1.29}, "Bader_charges": {"M": 3.64, "X": -1.49, "Y": -1.26, "H": 0.66}, "gap_at_Γ_eV": {"r²SCAN+rVV10": 5.32, "PBE0-D3(BJ)": 7.36}}, "products": {"distances_Å": {"M–X": 3.14, "M–Y": 1.56, "Y–H": 2.73, "X–H": 0.97}, "Bader_charges": {"M": 3.75, "X": -1.46, "Y": -1.36, "H": 0.66}, "Y's_neighbours_Å": "C 1.45, P 1.56", "gap_at_Γ_eV": {"r²SCAN+rVV10": 5.73, "PBE0-D3(BJ)": 7.74}}, "atoms_about_M_at_the_top_Å": "P(M) 0.00 0.00 0.00; O 0.96 -0.74 0.85; O -0.21 -0.52 -1.44; O -1.43 -0.45 0.64; O(Y) -0.66 1.66 -0.05; O(X) 1.37 1.23 -0.58; H(H) 0.35 1.98 -0.41; Si -1.45 -1.36 1.99; C -1.01 2.36 1.18; H -0.11 2.44 1.80; H -1.81 1.82 1.68; Si 2.95 1.13 -0.23; O 3.53 -0.05 -1.14; H -1.34 3.35 0.86; O 3.41 0.83 1.29; O -2.86 2.61 -1.69; O 3.60 2.60 -0.54; O 2.90 2.32 -2.74", "rates": {"25 °C": {"log10_prefactor_per_s": 13.7, "log10_rate_once_there_per_s": -23.2, "log10_rate_at_1_bar_per_s": -23.2, "its_range_over_the_methods": [-28.5, -20.6], "free_energy_of_reaction_eV": 0.56}, "400 °C": {"log10_prefactor_per_s": 12.9, "log10_rate_once_there_per_s": -3.5, "log10_rate_at_1_bar_per_s": -7.8, "its_range_over_the_methods": [-10.7, -7.2], "free_energy_of_reaction_eV": 1.26}, "900 °C": {"log10_prefactor_per_s": 12.6, "log10_rate_once_there_per_s": 3.3, "log10_rate_at_1_bar_per_s": -2.7, "its_range_over_the_methods": [-4.4, -2.4], "free_energy_of_reaction_eV": 2.14}}}}, {"cell": 2, "atoms_M_and_X": [35, 72], "chosen_for": "a low top", "outcome": "The path has 2 saddles. On the way H rests on another atom than X. With the rest of the film held, the reacting atoms have no unstable vibration at the top, so their softest stands in for it, and any rate is rougher.", "over_the_free_gas_and_the_bare_film_eV": {"before the top": {"r²SCAN+rVV10": -0.67, "r²SCAN": -0.31, "rev-vdW-DF2": -0.55, "PBE0-D3(BJ)": -0.57}, "top": {"r²SCAN+rVV10": 0.64, "r²SCAN": 1.01, "rev-vdW-DF2": 0.69, "PBE0-D3(BJ)": 0.77}, "products": {"r²SCAN+rVV10": -0.65, "r²SCAN": -0.31, "rev-vdW-DF2": -0.51, "PBE0-D3(BJ)": -0.62}}, "barrier_eV": {"r²SCAN+rVV10": 1.31, "r²SCAN": 1.32, "rev-vdW-DF2": 1.24, "PBE0-D3(BJ)": 1.34}, "r²SCAN+rVV10": {"zero-point_energies_to_add_eV": {"before the top": 0.07, "top": 0.05, "products": 0.07}, "each_step's_start,_saddle_and_end_over_the_path's_start,_at_the_search's_settings,_eV": [[0.0, 0.81, 0.79], [0.81, 1.3, 0.07]], "bare_film": {"M's_neighbours_Å": "O 1.45, O 1.57, O 1.57, O 1.58", "X's_neighbours_Å": "P 1.58, Si 1.65", "angles_at_X_from_M_degrees": [137], "distances_Å": {"M–X": 1.58}, "Bader_charges": {"M": 3.76, "X": -1.59}, "gap_at_Γ_eV": {"r²SCAN+rVV10": 5.71, "PBE0-D3(BJ)": 7.73}}, "before the top": {"distances_Å": {"M–X": 1.58, "M–Y": 3.06, "Y–H": 0.98, "X–H": 4.12}, "Bader_charges": {"M": 3.77, "X": -1.59, "Y": -1.22, "H": 0.65}, "Y's_neighbours_Å": "H 0.98, C 1.42", "gap_at_Γ_eV": {"r²SCAN+rVV10": 5.13, "PBE0-D3(BJ)": 7.18}}, "top": {"distances_Å": {"M–X": 2.26, "M–Y": 1.59, "Y–H": 3.25, "X–H": 1.74}, "Bader_charges": {"M": 3.76, "X": -1.51, "Y": -1.36, "H": 0.68}, "other_bonds_changed": {"made": {"O–H(H)": 1}}, "gap_at_Γ_eV": {"r²SCAN+rVV10": 5.08, "PBE0-D3(BJ)": 7.08}}, "products": {"distances_Å": {"M–X": 3.16, "M–Y": 1.56, "Y–H": 3.9, "X–H": 0.99}, "Bader_charges": {"M": 3.77, "X": -1.49, "Y": -1.37, "H": 0.68}, "Y's_neighbours_Å": "C 1.45, P 1.56", "gap_at_Γ_eV": {"r²SCAN+rVV10": 5.77, "PBE0-D3(BJ)": 7.8}}, "atoms_about_M_at_the_top_Å": "P(M) 0.00 0.00 0.00; O 0.37 -1.26 -0.80; O 0.74 1.27 -0.47; O -1.40 0.18 0.63; O(Y) 0.83 -0.28 1.32; H(H) -1.98 0.48 -0.12; O(X) -1.36 0.46 -1.74; C 0.66 -1.51 2.05; H -0.35 -1.91 1.91; Si 2.31 1.64 -0.09; H 1.40 -2.24 1.70; H 0.83 -1.28 3.10; O 2.40 2.06 1.45; Si -2.47 -0.34 -2.52; O 0.20 2.11 2.90; O -3.61 -0.95 -1.49; O -1.91 -1.64 -3.36; O -4.20 0.83 0.39; Si -4.62 -0.59 -0.33; O -3.35 0.52 -3.62", "rates": {"25 °C": {"log10_prefactor_per_s": 12.4, "log10_rate_once_there_per_s": -9.7, "log10_rate_at_1_bar_per_s": -9.7, "its_range_over_the_methods": [-14.3, -9.1], "free_energy_of_reaction_eV": -0.06}, "400 °C": {"log10_prefactor_per_s": 12.1, "log10_rate_once_there_per_s": 2.4, "log10_rate_at_1_bar_per_s": -1.4, "its_range_over_the_methods": [-4.2, -1.4], "free_energy_of_reaction_eV": 0.59}, "900 °C": {"log10_prefactor_per_s": 12.1, "log10_rate_once_there_per_s": 6.5, "log10_rate_at_1_bar_per_s": 1.0, "its_range_over_the_methods": [-0.6, 1.0], "free_energy_of_reaction_eV": 1.4}}}, "doubts": ["Some of these results are doubtful; see the notes after them."], "notes_on_the_results": {"doubts": ["The path's stretches weren't all joined by saddles' own descents, so it may have a further hump."]}}, {"cell": 3, "atoms_M_and_X": [36, 85], "chosen_for": "low products", "outcome": "The path has one saddle. The barrier counts from another minimum of the molecule's, which lies 0.15 eV under the path's start. The molecule rests on another atom than M, and the barrier includes its move from there, where it may split more easily. The products' lowest form is 0.24 eV under the path's own end.", "over_the_free_gas_and_the_bare_film_eV": {"before the top": {"r²SCAN+rVV10": -0.51, "r²SCAN": -0.11, "rev-vdW-DF2": -0.32, "PBE0-D3(BJ)": -0.44}, "top": {"r²SCAN+rVV10": 1.16, "r²SCAN": 1.56, "rev-vdW-DF2": 1.08, "PBE0-D3(BJ)": 1.3}, "products": {"r²SCAN+rVV10": -0.74, "r²SCAN": -0.34, "rev-vdW-DF2": -0.5, "PBE0-D3(BJ)": -0.62}}, "barrier_eV": {"r²SCAN+rVV10": 1.67, "r²SCAN": 1.67, "rev-vdW-DF2": 1.4, "PBE0-D3(BJ)": 1.74}, "r²SCAN+rVV10": {"zero-point_energies_to_add_eV": {"before the top": 0.12, "top": -0.02, "products": 0.11}, "top's_imaginary_wavenumber_with_the_rest_of_the_film_held_per_cm": 972, "bare_film": {"M's_neighbours_Å": "O 1.46, O 1.56, O 1.57, O 1.58", "X's_neighbours_Å": "P 1.58, Si 1.65", "angles_at_X_from_M_degrees": [122], "distances_Å": {"M–X": 1.58}, "Bader_charges": {"M": 3.74, "X": -1.59}, "gap_at_Γ_eV": {"r²SCAN+rVV10": 5.61, "PBE0-D3(BJ)": 7.63}}, "before the top": {"distances_Å": {"M–X": 1.58, "M–Y": 3.74, "Y–H": 0.98, "X–H": 3.43}, "Bader_charges": {"M": 3.73, "X": -1.59, "Y": -1.26, "H": 0.66}, "Y's_neighbours_Å": "H 0.98, C 1.45, B 1.68", "other_bonds_changed": {"made": {"B–O(Y)": 1}}, "gap_at_Γ_eV": {"r²SCAN+rVV10": 5.75, "PBE0-D3(BJ)": 7.78}}, "top": {"distances_Å": {"M–X": 1.81, "M–Y": 1.72, "Y–H": 1.13, "X–H": 1.32}, "Bader_charges": {"M": 3.72, "X": -1.48, "Y": -1.29, "H": 0.66}, "other_bonds_changed": {"made": {"Si–O": 1}}, "gap_at_Γ_eV": {"r²SCAN+rVV10": 5.45, "PBE0-D3(BJ)": 7.49}}, "products": {"distances_Å": {"M–X": 3.18, "M–Y": 1.54, "Y–H": 3.72, "X–H": 0.98}, "Bader_charges": {"M": 3.8, "X": -1.45, "Y": -1.35, "H": 0.64}, "Y's_neighbours_Å": "C 1.45, P 1.54", "other_bonds_changed": {"made": {"Si–O": 1}}, "gap_at_Γ_eV": {"r²SCAN+rVV10": 5.7, "PBE0-D3(BJ)": 7.74}}, "atoms_about_M_at_the_top_Å": "P(M) 0.00 0.00 0.00; O 0.29 -1.32 -0.71; O 1.09 0.94 0.57; O -0.59 -0.59 1.38; O(Y) -1.35 1.06 -0.15; O(X) 0.09 0.69 -1.67; H(H) -0.95 1.34 -1.16; Si 0.21 -0.76 -2.53; C -1.84 1.88 0.94; B 2.26 1.00 1.35; H -1.02 2.09 1.62; H -2.63 1.31 1.41; O -0.96 -1.85 -2.76; H -2.21 2.80 0.49; O 1.68 -1.37 -2.89; O -0.04 0.11 -4.01; B 1.70 2.95 -2.47; O 0.63 3.66 -1.98; O -4.18 0.34 -0.65", "rates": {"25 °C": {"log10_prefactor_per_s": 14.9, "log10_rate_once_there_per_s": -13.3, "log10_rate_at_1_bar_per_s": -16.0, "its_range_over_the_methods": [-22.7, -14.6], "free_energy_of_reaction_eV": -0.07}, "400 °C": {"log10_prefactor_per_s": 13.8, "log10_rate_once_there_per_s": 1.3, "log10_rate_at_1_bar_per_s": -5.1, "its_range_over_the_methods": [-8.1, -4.5], "free_energy_of_reaction_eV": 0.63}, "900 °C": {"log10_prefactor_per_s": 13.5, "log10_rate_once_there_per_s": 6.3, "log10_rate_at_1_bar_per_s": -1.2, "its_range_over_the_methods": [-2.9, -0.8], "free_energy_of_reaction_eV": 1.53}}}}, {"cell": 3, "atoms_M_and_X": [37, 64], "chosen_for": "a low top", "outcome": "The path has 2 saddles. On the way H rests on another atom than X. The barrier counts from another minimum of the molecule's, which lies 0.12 eV under the path's start.", "over_the_free_gas_and_the_bare_film_eV": {"before the top": {"r²SCAN+rVV10": -0.65, "r²SCAN": -0.26, "rev-vdW-DF2": -0.55, "PBE0-D3(BJ)": -0.54}, "top": {"r²SCAN+rVV10": 0.73, "r²SCAN": 1.12, "rev-vdW-DF2": 0.8, "PBE0-D3(BJ)": 0.84}, "products": {"r²SCAN+rVV10": -0.68, "r²SCAN": -0.3, "rev-vdW-DF2": -0.58, "PBE0-D3(BJ)": -0.59}}, "barrier_eV": {"r²SCAN+rVV10": 1.38, "r²SCAN": 1.37, "rev-vdW-DF2": 1.34, "PBE0-D3(BJ)": 1.38}, "r²SCAN+rVV10": {"zero-point_energies_to_add_eV": {"before the top": 0.05, "top": -0.05, "products": 0.06}, "top's_imaginary_wavenumber_with_the_rest_of_the_film_held_per_cm": 1153, "each_step's_start,_saddle_and_end_over_the_path's_start,_at_the_search's_settings,_eV": [[0.0, 1.22, 0.29], [0.55, 0.77, -0.19]], "bare_film": {"M's_neighbours_Å": "O 1.45, O 1.56, O 1.57, O 1.58", "X's_neighbours_Å": "P 1.56, Si 1.62", "angles_at_X_from_M_degrees": [147], "distances_Å": {"M–X": 1.56}, "Bader_charges": {"M": 3.77, "X": -1.61}, "gap_at_Γ_eV": {"r²SCAN+rVV10": 5.61, "PBE0-D3(BJ)": 7.63}}, "before the top": {"distances_Å": {"M–X": 1.56, "M–Y": 4.03, "Y–H": 0.97, "X–H": 5.63}, "Bader_charges": {"M": 3.77, "X": -1.61, "Y": -1.17, "H": 0.61}, "Y's_neighbours_Å": "H 0.97, C 1.44", "gap_at_Γ_eV": {"r²SCAN+rVV10": 5.12, "PBE0-D3(BJ)": 7.18}}, "top": {"distances_Å": {"M–X": 1.62, "M–Y": 1.98, "Y–H": 1.24, "X–H": 3.27}, "Bader_charges": {"M": 3.74, "X": -1.6, "Y": -1.23, "H": 0.64}, "gap_at_Γ_eV": {"r²SCAN+rVV10": 4.87, "PBE0-D3(BJ)": 6.89}}, "products": {"distances_Å": {"M–X": 3.2, "M–Y": 1.55, "Y–H": 3.82, "X–H": 0.99}, "Bader_charges": {"M": 3.77, "X": -1.54, "Y": -1.37, "H": 0.71}, "Y's_neighbours_Å": "C 1.45, P 1.55", "gap_at_Γ_eV": {"r²SCAN+rVV10": 5.64, "PBE0-D3(BJ)": 7.67}}, "atoms_about_M_at_the_top_Å": "P(M) 0.00 0.00 0.00; O 0.96 1.00 -0.65; O 0.01 -0.21 1.56; O -1.40 -0.41 -0.58; O(X) 0.77 -1.35 -0.45; H(H) 0.26 1.87 -0.18; O(Y) -0.85 1.76 0.34; Si -2.05 -0.55 -2.07; Si 0.54 -2.93 -0.60; C -1.37 2.22 1.58; H -0.67 2.07 2.41; H -2.31 1.70 1.80; O -1.02 -3.38 -0.74; O 1.11 -3.61 0.76; O -1.08 2.79 -2.44; O 0.80 3.75 -0.82; H -1.58 3.29 1.49; O 2.38 3.04 1.26; O 1.35 -3.53 -1.84; Si -0.25 4.10 -2.00; Si 2.03 4.16 0.13", "rates": {"25 °C": {"log10_prefactor_per_s": 13.7, "log10_rate_once_there_per_s": -9.7, "log10_rate_at_1_bar_per_s": -9.7, "its_range_over_the_methods": [-14.2, -9.2], "free_energy_of_reaction_eV": -0.09}, "400 °C": {"log10_prefactor_per_s": 12.6, "log10_rate_once_there_per_s": 2.2, "log10_rate_at_1_bar_per_s": -1.2, "its_range_over_the_methods": [-4.1, -1.2], "free_energy_of_reaction_eV": 0.59}, "900 °C": {"log10_prefactor_per_s": 12.2, "log10_rate_once_there_per_s": 6.3, "log10_rate_at_1_bar_per_s": 1.3, "its_range_over_the_methods": [-0.4, 1.3], "free_energy_of_reaction_eV": 1.44}}}, "doubts": ["Some of these results are doubtful; see the notes after them."], "notes_on_the_results": {"doubts": ["The path's stretches weren't all joined by saddles' own descents, so it may have a further hump."]}}], "run_times": ["r²SCAN+rVV10 relaxation of the film alone, in VASP, 3 runs (113 atoms): 338 to 734 s each on 16 vCPUs (AMD EPYC, Intel Xeon).", "a search for the reaction's paths with the learned potential PET-MAD and D3(BJ), 12 runs (115 to 119 atoms): 8,203 to 22,912 s each on 8 vCPUs (AMD EPYC, Intel Xeon).", "a search from other gases' saddles with the learned potential PET-MAD and D3(BJ), 3 runs (119 atoms): 3,640 to 7,374 s each on 8 vCPUs (AMD EPYC, Intel Xeon).", "a search for the ways between a path's saddles with the learned potential PET-MAD and D3(BJ), 3 runs (119 atoms): 405 to 1,924 s each on 8 vCPUs (Intel Xeon).", "r²SCAN+rVV10 search for the saddle and its two sides, in VASP, with the learned potential PET-MAD choosing the steps, 7 runs (119 atoms): 2,226 to 5,407 s each on 16 vCPUs (AMD EPYC, Intel Xeon).", "r²SCAN+rVV10 relaxation of the products, in VASP, with the learned potential PET-MAD choosing the steps, 8 runs (119 atoms): 237 to 526 s each on 16 vCPUs (AMD EPYC, Intel Xeon).", "a search for the products' other forms with the learned potential PET-MAD and D3(BJ), 7 runs (119 atoms): 337 to 483 s each on 4 vCPUs (AMD EPYC).", "r²SCAN+rVV10 relaxation of the film once the gas is taken out, in VASP, with the learned potential PET-MAD choosing the steps, 8 runs (113 atoms): 259 to 613 s each on 16 vCPUs (AMD EPYC, Intel Xeon).", "a search for the molecule's other poses with the learned potential PET-MAD and D3(BJ), 7 runs (119 atoms): 94 to 143 s each on 4 vCPUs (AMD EPYC, Intel Xeon).", "single points in r²SCAN+rVV10, then rev-vdW-DF2, then r²SCAN, then PBE0-D3(BJ), in VASP, 25 runs (6 to 119 atoms): 226 to 4,870 s each on 16 vCPUs (AMD EPYC, Intel Xeon).", "r²SCAN+rVV10 vibrations of the reacting atoms, by finite differences, in VASP, 28 runs (113 to 119 atoms): 706 to 6,876 s each on 16 vCPUs (AMD EPYC, Intel Xeon).", "r²SCAN+rVV10 single points with no spin, opposed spins and as a triplet, in VASP, 14 runs (119 atoms): 560 to 5,139 s each on 16 vCPUs (AMD EPYC, Intel Xeon).", "r²SCAN+rVV10 relaxation and vibrations of the free gas, in VASP (6 atoms): 964 s on 16 vCPUs (AMD EPYC)."]}